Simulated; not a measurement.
{"formula": "Cs3RbAu2P2", "space_group": "Pm", "property": "band gap under pressure", "method": {"name": "r²SCAN+rVV10, from cells of slightly less and more volume with the shape and atoms relaxed, at 0 K", "program": "dft", "known_error": "In our tests of r²SCAN on nine mostly stiff crystals without moments, the gap's dE/d ln V was on average 1.0 eV from the measured one and its dE/dP 7 meV per GPa, though a soft crystal's error per GPa can be many times that."}, "notes": ["The slopes leave out spin–orbit coupling, which can change them."], "caution": "The crystal's structure or ground state is in some doubt; see the notes after the results.", "structure": {"cell": {"a": 6.683, "b": 6.459, "c": 6.463, "beta": 109.11}, "sites": [["Cs", "1a", 0, 0, 0], ["Cs", "1a", 0.3375, 0, 0.6488], ["Cs", "1b", 0.6483, 0.5, 0.9298], ["Rb", "1b", 0.3167, 0.5, 0.2767], ["Au", "2c", 0.82, 0.2495, 0.4641], ["P", "1a", 0.5819, 0, 0.2368], ["P", "1b", 0.0652, 0.5, 0.6798]], "relaxed_in": "r²SCAN+rVV10", "starting_structure": "a calculated one from the Open Quantum Materials Database"}, "values": {"gap_slope_with_pressure_meV_per_GPa": -56.7, "gap_slope_with_log_volume_eV": 1.22, "least_direct_gap_slope_with_log_volume_eV": 1.11, "hydrostatic_bulk_modulus_GPa": 21.5}, "ground_state": {"method": "r²SCAN+rVV10", "program": "dft", "energy_above_hull_meV_per_atom": 5, "band_gap_eV": 0.87, "band_gap_with_spin_orbit_eV": 0.81, "magnetic_order": "none"}, "notes_on_the_results": {"notes": ["With 2% less and more volume (steps of 0.02 in ln V), and the shape and atoms relaxed, the pressure changes by +0.46 and −0.41 GPa, which is a bulk modulus of 21.5 GPa. Each 1% of volume changes a by 0.31%, b by 0.59% and c by 0.17%, and the angles too.", "The r²SCAN+rVV10 gap changes by −24 meV when squeezed and by +24 meV when stretched, so dE/d ln V is 1.22 eV and dE/dP is −56.7 meV per GPa.", "The least direct gap changes by −23 meV when squeezed and by +21 meV when stretched, so its dE/d ln V is 1.11 eV and its dE/dP is −51.5 meV per GPa.", "The remaining notes are on the crystal's structure and ground state.", "At its size, the gap in r²SCAN+rVV10 is typically 20 to 40% too narrow, by our tests, and can be under half the real one."]}, "run_times": {"this_property": ["r²SCAN+rVV10 relaxation in a fixed cell, 9 runs (8 atoms, 150 k-points): from 8 s (3 steps) to 74 s (4 steps) on 16 vCPUs, summing to 4.0 min.", "r²SCAN+rVV10 single point with band energies, 3 runs (8 atoms, bands at 60 k-points): from 12 s (90 k-points) to 15 s (96 k-points) on 16 vCPUs (Intel Xeon), summing to 40 s.", "Together these used 74 vCPU-minutes."]}}